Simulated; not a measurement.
{"formula": "MnNbPdSe4", "space_group": "Cm", "property": "orbital make-up of the electronic states", "method": {"name": "r²SCAN, with Löwdin's projections of the states", "program": "our DFT code", "known_error": "In our tests on 61 crystals, our DFT code and VASP agreed within 0.05 eV on a centre and 1 point on a share nine times in ten, but another choice of orbitals often changes a share by 10 to 60% of itself, and typically moves a centre by 0.1 eV, or by 0.3 for an early metal's d and 0.7 for a metal's p."}, "notes": ["Our DFT code projects the states on free atoms' orbitals, made orthogonal by Löwdin's method, and our own script averages over energy, so counts and shares are approximate.", "A shell's centre is the mean energy of the middle 80% of its filled states, over all its element's atoms, and its marks are the means around their 10% and 90% points. Its count includes its share of the bonds, so a formally empty shell has one too.", "Energies are from the Fermi level, and states are counted down to −12 eV, or −17 for Nb 4d and Se 4p. A shell may have gaps between its marks, so its centre is a mean and needn't be a level. Weight in a distant band can pull a mark far out, and the centre too.", "Densities of states are of both spins, and are converged to about 5%, except beside narrow peaks and in dips. Those at the Fermi level are averaged over about 0.1 eV, so beside a steep edge they take in its tail.", "The rest of the states lies in shells that aren't named, such as most elements' outer s, or in no orbital, as between the atoms. Most metals' empty p shells aren't projected on, so their neighbours' counts and shares take in part of that weight.", "These states are calculated without spin–orbit coupling, which would split Se 4p.", "The remaining notes are on the crystal's structure and ground state.", "Without a U, r²SCAN can turn an insulating sulfide or selenide with moments into a metal, as r²SCAN did GaV₄S₈ in our tests, though most such metals had no gap in HSE06 either.", "r²SCAN can give a metal moments that are too large, or that the real one lacks, and can choose the wrong order."], "caution": "The crystal's structure or ground state is in some doubt; see the notes after the results.", "structure": {"cell": {"a": 13.757, "b": 3.532, "c": 6.754, "beta": 116.57}, "sites": [["Mn", "2a", 0, 0, 0], ["Pd", "2a", 0.2258, 0, 0.1184], ["Nb", "2a", 0.7455, 0, 0.7857], ["Se", "2a", 0.0959, 0, 0.7038], ["Se", "2a", 0.3648, 0, 0.7018], ["Se", "2a", 0.6354, 0, 0.2719], ["Se", "2a", 0.8709, 0, 0.1914]], "relaxed_in": "r²SCAN", "starting_structure": "a calculated one from the Open Quantum Materials Database"}, "values": {"filled_shells": {"Mn 3d": {"electrons_per_atom": 5.4, "centre_eV": -3.48, "lower_mark_eV": -4.9, "upper_mark_eV": -1.6}, "Pd 4d": {"electrons_per_atom": 9.0, "centre_eV": -3.49, "lower_mark_eV": -5.3, "upper_mark_eV": -1.4}, "Nb 4d": {"electrons_per_atom": 4.0, "centre_eV": -3.41, "lower_mark_eV": null, "upper_mark_eV": -0.7}, "Se 4p": {"electrons_per_atom": 4.5, "centre_eV": -3.64, "lower_mark_eV": -5.7, "upper_mark_eV": -1.2}}, "states_at_the_fermi_level_per_eV_per_atom": 0.47, "mean_states_per_eV_per_atom_in_ranges_from_the_fermi_level": {"−1.5 to 0 eV": 0.48, "−0.3 to 0 eV": 0.41, "0 to 0.3 eV": 0.4, "0 to 1.5 eV": 0.52}, "shares_at_the_fermi_level_percent": {"Se 4p": 42, "Nb 4d": 26, "Pd 4d": 19, "Mn 3d": 7, "the rest": 6}, "states_at_the_fermi_level_per_eV_per_atom_of_its_element": {"Mn 3d": 0.23, "Pd 4d": 0.64, "Nb 4d": 0.85, "Se 4p": 0.35}}, "ground_state": {"method": "r²SCAN", "program": "our DFT code", "energy_above_hull_meV_per_atom": 118, "magnetic_order": "antiferromagnetic"}, "notes_on_the_results": {"notes": ["Part of Nb 4d lies far down, among the s bands, which pull its lower mark down to −8.5 eV, so that isn't given as a value.", "Within 1.5 eV of the Fermi level the density of states, per eV and atom and averaged over about 0.1 eV, is highest (0.71) at the upper end of that range. Within 1.5 eV of the Fermi level it is lowest (0.21) at −0.40 eV.", "The remaining notes are on the crystal's structure and ground state.", "In its magnetic order, a distortion shifts atoms by up to 0.01 Å, which is averaged out in the structure that is given."]}, "run_times": {"this_property": ["Our DFT code, r²SCAN single point with density of states (14 atoms, 6×6×6 k-mesh, 1,210-point k-mesh for the density of states, spin-polarised): 5.1 min on 16 vCPUs (AMD EPYC)."]}}